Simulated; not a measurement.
{"formula": "Fe2V4O13", "space_group": "P2_1/c", "property": "vacancy", "of": {"defect": "O vacancy", "site": ["O", "4e", 0.1414, 0.1371, 0.4116], "charge": 0}, "method": {"name": "r²SCAN+U (U = 2.5 eV on Fe and 1 eV on V) supercell, relaxed in a fixed cell", "program": "dft", "known_error": ""}, "notes": ["It is in an antiferromagnetic supercell of 152 atoms that repeats every 12.6 Å.", "With a U, the energy of elemental O has a shift that is fitted to measured formation enthalpies.", "In the compound the chemical potential of O is at most its element's, and wherever it is lower, the vacancy costs less by as much.", "Only the neutral defect was calculated, though in a crystal with a gap a charged one may cost less.", "An element's sites are numbered in the order in which the structure lists them.", "The remaining notes are on the crystal's structure and ground state.", "In our tests on oxides, the gap in r²SCAN with a U missed measured ones by 0.5 eV on average, and was about as often too wide as too narrow.", "r²SCAN+U can choose the wrong magnetic order, or give one to a crystal that really has none."], "values": {"formation_energy_with_its_atom_put_in_its_element_eV": 3.07, "element_as": "O₂'s fitted energy", "change_of_net_moment_muB": 2.0}, "structure": {"cell": {"a": 8.359, "b": 9.421, "c": 14.614, "beta": 102.63}, "sites": [["Fe", "4e", 0.193, 0.0006, 0.0073], ["Fe", "4e", 0.3052, 0.0011, 0.4837], ["V", "4e", 0.0418, 0.7097, 0.0919], ["V", "4e", 0.1405, 0.7405, 0.8239], ["V", "4e", 0.2538, 0.2237, 0.6721], ["V", "4e", 0.4683, 0.2134, 0.9057], ["O", "4e", 0.0084, 0.6178, 0.5464], ["O", "4e", 0.0571, 0.1668, 0.6845], ["O", "4e", 0.1386, 0.6157, 0.0243], ["O", "4e", 0.1414, 0.1371, 0.4116], ["O", "4e", 0.1602, 0.6155, 0.3902], ["O", "4e", 0.1579, 0.7136, 0.2093], ["O", "4e", 0.2326, 0.1156, 0.125], ["O", "4e", 0.28, 0.6196, 0.8702], ["O", "4e", 0.319, 0.1128, 0.6006], ["O", "4e", 0.3469, 0.6399, 0.5763], ["O", "4e", 0.3496, 0.116, 0.9588], ["O", "4e", 0.3872, 0.2245, 0.7834], ["O", "4e", 0.493, 0.1151, 0.4527]], "relaxed_in": "r²SCAN+U (U = 2.5 eV on Fe and 1 eV on V)", "starting_structure": "a measured one from the Crystallography Open Database"}, "ground_state": {"method": "r²SCAN+U", "program": "dft", "energy_above_hull_meV_per_atom": 0, "magnetic_order": "antiferromagnetic"}, "notes_on_the_results": {"notes": ["Of the sites that DFT relaxed, the cheapest is O4.", "Relaxing moves the nearest atoms: 1 V by 1.00 Å outwards; 1 Fe by 0.25 Å outwards. The distances that shorten by 0.4 Å or more, to under 3.6 Å, are 1 O–V from 2.97 to 1.82 Å, 1 Fe–V from 3.36 to 2.75 Å, 1 V–V from 4.15 to 3.30 Å, 1 O–V from 3.69 to 3.19 Å and 2 O–V from 4.15 to 3.51 Å.", "The crystal's gap in r²SCAN+U is 2.61 eV, and the vacancy leaves 2.0 electrons in it, about 0.4 eV above the valence band, and 2.0 electrons in it, about 1.7 eV above the valence band. Further filled levels lie up to about 0.3 eV above the valence band.", "Taken as a simple anion's, the vacancy frees two electrons. A U can hold them on single atoms, so relaxations were started with them on chosen atoms, and with none chosen. In the lowest, they go mainly to 1 Fe at 4.5 Å and 1 Fe at 4.7 Å from the empty site. The moment within those atoms' spheres is 3.4 μB, against 4.0 in the crystal. Of the three starts, one ended in that state. The start on 1 Fe at 2.0 Å and 1 Fe at 3.7 Å ended with them on 1 Fe at 2.0 Å and 1 Fe at 3.7 Å, 0.19 eV higher. The start on 1 Fe at 3.7 Å and 1 Fe at 4.5 Å didn't finish, and might be lower. Other placements may be lower.", "A learned potential (PET-OMat) gave DFT its first guesses, and found no other low minimum by pushing the atoms around this vacancy. Also relaxed: O10, 0.04 eV higher (its largest move is V's 1.07 Å, its shortest new contact is O–V at 1.82 Å and its highest filled level lies about 1.7 eV above the valence band); O5, 0.20 eV higher (its largest move is O's 1.95 Å, its shortest new contact is O–V at 1.76 Å and its highest filled level lies about 2.0 eV above the valence band); O7, 0.41 eV higher (its largest move is V's 1.61 Å, its shortest new contact is O–V at 2.06 Å and its highest filled level lies about 1.9 eV above the valence band); O3, 0.67 eV higher; O8, 0.79 eV higher. O11 doesn't count, since on relaxing a neighbour moves into the vacancy. Further sites were relaxed only with that potential, which puts O9, O1, O13 and 3 more higher, though it can misrank them."]}, "run_times": {"this_property": ["Choice of a supercell: 1 s on 16 vCPUs (AMD EPYC).", "The learned potential PET-OMat, relaxations of a supercell with a vacancy (151 atoms, 13 defect positions): 12 min on 16 vCPUs (AMD EPYC).", "r²SCAN+U single point, 11 runs (spin-polarised): from 27 s (76 atoms, 6 k-points) to 6.4 min (151 atoms, 3 k-points) on 16 vCPUs (AMD EPYC), summing to 36 min.", "r²SCAN+U relaxation in a fixed cell, 22 runs (3 k-points, spin-polarised): from 2.8 min (152 atoms, 6 steps) to 19 min (151 atoms, 15 steps) on 16 vCPUs (AMD EPYC), summing to 3.5 h.", "r²SCAN+U relaxation in a fixed cell, with its SCF unconverged (151 atoms, 3 k-points, spin-polarised, 3 steps): 88 min on 16 vCPUs (AMD EPYC).", "Together these used 92 vCPU-hours.", "Its runs, timed or not, include those on the perfect crystal, but not any shared ones behind its element's energy."]}}